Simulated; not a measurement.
{"formula": "RbLuS2", "space_group": "R-3m", "property": "surface energy and band edges", "of": {"face": "(1 0 -1 1)", "termination": "half a plane of Rb, with S at 0.78 Å beneath it as cut"}, "method": {"name": "r²SCAN+rVV10 on a slab, with HSE06 for the band edges that are marked so", "program": "dft", "known_error": "In our tests on ten faces, ionisation energies were on average 0.4 eV off in HSE06 and 0.8 in r²SCAN, and up to 1.1 and 1.7 too low (MgO), and seven faces' affinities 0.3 and 0.4 eV off on average, and up to 0.9 and 1.2; the surface energy is untested."}, "notes": ["The cut leaves half of one plane on each side, and a face that ends in a whole plane can have very different values.", "The cut breaks 9.9 Rb–S (3.28 Å) and 6.6 Lu–S (2.70 Å) bonds per nm², for the two new faces together.", "The slab is bare and stoichiometric. A learned potential (PET-OMat) chose its cut and starting positions, from which r²SCAN+rVV10 relaxed it, with its middle held. A reconstruction may have been missed.", "The remaining notes are on the crystal's structure and ground state.", "The gap in r²SCAN+rVV10 is typically 20 to 30% too narrow, by our tests."], "structure": {"cell": {"a": 3.951, "c": 22.792}, "sites": [["Rb", "3a", 0, 0, 0], ["Lu", "3b", 0, 0, 0.5], ["S", "6c", 0, 0, 0.2302]], "relaxed_in": "r²SCAN+rVV10", "starting_structure": "a measured one from the Crystallography Open Database", "slab": {"atoms": 56, "thickness_A": 23.7, "surface_cell": {"a": 7.9, "b": 7.93, "gamma": 104.4}}}, "values": {"surface_energy_J_per_m2": 0.69, "ionisation_energy_eV": 4.34, "electron_affinity_eV": 1.76, "ionisation_energy_hse06_eV": 4.69, "electron_affinity_hse06_eV": 1.47, "gap_at_face_eV": 2.57, "tensile_surface_stress_averaged_over_directions_N_per_m": 0.5, "outer_atoms_move_out_from_slab_middle_A": {"Rb": 0.33}}, "ground_state": {"method": "r²SCAN+rVV10", "program": "dft", "energy_above_hull_meV_per_atom": 0, "magnetic_order": "none"}, "run_times": {"this_property": ["The learned potential PET-OMat, first guess at the structure, which DFT may not use (4 atoms): 7 s on 4 vCPUs (AMD EPYC).", "The learned potential PET-OMat, screening and relaxations of candidate slabs, 3 runs (at most 128 atoms): from 24 s (1 face) to 96 s (13 faces) on 16 vCPUs, summing to 2.7 min.", "r²SCAN+rVV10 relaxation in a fixed cell, 6 runs (cell with vacuum): from 10 s (24 atoms, 15 k-points, 2 steps) to 45 s (56 atoms, 9 k-points, 4 steps) on 16 vCPUs, summing to 2.4 min.", "r²SCAN+rVV10 single point, 6 runs (cell with vacuum): from 10 s (20 atoms, 18 k-points) to 41 s (40 atoms, 9 k-points) on 16 vCPUs (Intel Xeon), summing to 2.0 min.", "r²SCAN+rVV10 single point, 6 runs: from 8 s (8 atoms, 72 k-points) to 33 s (16 atoms, 18 k-points, cell with vacuum) on 4 vCPUs (Intel Xeon), summing to 1.7 min.", "r²SCAN+rVV10 single point with band energies, 3 runs (cell with vacuum): from 30 s (24 atoms, 18 k-points, bands at 26 k-points) to 45 s (56 atoms, 9 k-points, bands at 20 k-points) on 16 vCPUs, summing to 1.9 min.", "r²SCAN+rVV10 single point with band energies, 2 runs (4 atoms, bands at 1 k-point): 4 s (100 k-points) and 4 s (81 k-points) on 4 vCPUs (Intel Xeon).", "HSE06 single point with band energies (4 atoms, 100 k-points, bands at 2 k-points): 9 s on 16 vCPUs (AMD EPYC).", "HSE06 single point, 3 runs (cell with vacuum): from 24 s (16 atoms, 8 k-points) to 1.7 min (40 atoms, 4 k-points) on 16 vCPUs (Intel Xeon), summing to 3.0 min.", "Together these used 3.3 vCPU-hours.", "These runs were for 3 cuts of its faces together."]}}